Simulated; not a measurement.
{"formula": "Ag7AsS6", "space_group": "P2_13", "property": "relaxed structure and ground state", "method": {"name": "SCAN", "program": "VASP 6.6.1", "in_general": "The crystal is relaxed with density functional theory in VASP, a plane-wave PAW code, using SCAN, a meta-GGA functional, with spin. DFT starts from a learned potential's guess (PET-MAD or PET-OMat) where that lies near the starting structure, and from the starting structure too where the guess goes far. A few collinear magnetic orders are tried wherever a moment survives, and the relaxation keeps the starting symmetry unless such an order lowers it. All this is at 0 K, for perfectly ordered crystals, without zero-point energy, spin–orbit coupling, a Hubbard U or long-range dispersion forces. VASP gives the energies, forces and stresses, and our own optimiser moves the atoms and the cell, with the stress corrected for the finite cutoff."}, "values": {"volume_Å3_per_atom": 20.54, "density_g_per_cm3": 5.9, "formation_energy_eV_per_atom": -0.134, "band_gap_eV": 0.76, "least_direct_gap_eV": 0.76, "magnetic_order": "none"}, "structure": {"cell": {"a": 10.477}, "sites": [["Ag", "4a", 0.3488, 0.3488, 0.3488], ["Ag", "12b", 0.0145, 0.2803, 0.0078], ["Ag", "12b", 0.0733, 0.8983, 0.7363], ["As", "4a", 0.7465, 0.7465, 0.7465], ["S", "4a", 0.2173, 0.2173, 0.2173], ["S", "4a", 0.4812, 0.4812, 0.4812], ["S", "4a", 0.8681, 0.8681, 0.8681], ["S", "12b", 0.1307, 0.1196, 0.8648]], "relaxed_in": "SCAN", "starting_structure": "a measured one from the Crystallography Open Database", "before_relaxation": {"space_group": "P2_13", "cell": {"a": 10.475}, "sites": [["Ag", "4a", 0.354, 0.354, 0.354], ["Ag", "12b", 0.009, 0.2733, 0.0185], ["Ag", "12b", 0.0746, 0.9034, 0.7349], ["As", "4a", 0.7527, 0.7527, 0.7527], ["S", "4a", 0.2202, 0.2202, 0.2202], ["S", "4a", 0.4868, 0.4868, 0.4868], ["S", "4a", 0.8736, 0.8736, 0.8736], ["S", "12b", 0.1234, 0.1279, 0.8575]]}}, "measured": ["Measured at an unlisted temperature: a = 10.475 Å (Pertlik, Journal of Solid State Chemistry, 1994; COD 9012202). The relaxed volume is 0.1% larger. In the measured cell, the relaxed fractional coordinates put every atom within 0.15 Å of its measured place."], "notes_on_the_results": {"notes": ["Relaxed Ag₇AsS₆: space group P2_13, 56 atoms in the primitive cell, 20.54 Å³ per atom, 5.90 g/cm³", "Neighbours: Ag1 has 2 S at 2.39 and 2.40 Å (180° apart) and 3 Ag at 2.96 Å. Ag2 has 4 S (2 at 2.51, 1 at 2.56 and 1 at 3.12 Å) and 2 Ag at 2.95 and 2.99 Å [AgS₄, with angles of 87 to 133°]. Ag3 has 4 S at 2.51 to 2.78 Å and 3 Ag (1 at 2.95, 1 at 2.96 and 1 at 2.99 Å) [AgS₄, with angles of 91 to 135°]. As has 4 S (3 at 2.19 and 1 at 2.21 Å) [AsS₄ tetrahedron]. S1 has 7 Ag (1 at 2.39, 3 at 2.51 and 3 at 3.12 Å). S2 has 7 Ag (1 at 2.40, 3 at 2.51 and 3 at 2.78 Å). S3 and S4 have 1 As at 2.19 to 2.21 Å and 3 Ag at 2.51 to 2.75 Å.", "Formation energy: −0.134 eV per atom, from fcc Ag (space group Fm-3m), grey As (space group R-3m) and orthorhombic S₈ (space group Fddd).", "Magnetism: no moments survive from a start with parallel spins.", "Band gap (SCAN): 0.76 eV, direct, at Γ."]}, "run_times": {"this_calculation": ["The learned potential PET-MAD, first guess at the structure, which DFT may not use (56 atoms): 13 s on 4 vCPUs (AMD EPYC).", "VASP, SCAN single point, 3 runs (56 atoms): from 12 min (4 k-points, spin-polarised, light settings) to 29 min (16 k-points) on 16 vCPUs, summing to 57 min.", "The learned potential PET-OMat, finite-difference Hessian to precondition DFT's relaxation (56 atoms): 17 s on 4 vCPUs (Intel Xeon).", "VASP, SCAN relaxation (56 atoms, 3×3×3 k-mesh, 5 steps): 46 min on 32 vCPUs (AMD EPYC).", "VASP, SCAN single point with band energies (56 atoms, 3×3×3 k-mesh, bands at 45 k-points): 2.3 h on 16 vCPUs (AMD EPYC).", "Together these used 77 vCPU-hours."]}}